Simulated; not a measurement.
{"formula": "C15H17BrN2O4", "space_group": "P2_1", "property": "refractive index and optical absorption", "method": {"name": "r²SCAN+rVV10 by independent particles, moved to HSE06's gap, without excitons, local fields, phonons or spin–orbit coupling", "program": "dft", "known_error": "In our tests on three crystals of molecules or rare-gas atoms the refractive index was 6 to 9% too high, partly because their relaxed cells are denser than the measured ones."}, "notes": ["Local fields, which are strong in a molecule or a molecular ion, would lower the index most along its bonds, and can halve the birefringence, though they hardly changed a carbonate's.", "The onsets rest on HSE06's gap, which is too narrow in such crystals, and leave out excitons, which lower a real edge and so take back much of that error, or reverse it. In our two tests, that gap lay 0.3 and 0.4 eV above the measured edge of absorption.", "Coordinates of k are in the reciprocal axes of the conventional cell.", "The remaining notes are on the crystal's structure and ground state.", "In a crystal of molecules, the gap in r²SCAN+rVV10 was typically 35 to 45% narrower than by G₀W₀ in our tests."], "structure": {"cell": {"a": 6.506, "b": 8.996, "c": 13.452, "beta": 106.17}, "sites": [["C", "2a", 0.0137, 0, 0.0294], ["C", "2a", 0.0721, 0.589, 0.8102], ["C", "2a", 0.0507, 0.9026, 0.4822], ["C", "2a", 0.0625, 0.0925, 0.1158], ["C", "2a", 0.1423, 0.9984, 0.9623], ["C", "2a", 0.1973, 0.0253, 0.5361], ["C", "2a", 0.2238, 0.7652, 0.7199], ["C", "2a", 0.2405, 0.186, 0.1337], ["C", "2a", 0.2244, 0.7528, 0.235], ["C", "2a", 0.3202, 0.0912, 0.9808], ["C", "2a", 0.2984, 0.6059, 0.2862], ["C", "2a", 0.3505, 0.9762, 0.6393], ["C", "2a", 0.3682, 0.1855, 0.0663], ["C", "2a", 0.3951, 0.223, 0.7296], ["C", "2a", 0.425, 0.8272, 0.221], ["H", "2a", 0.0062, 0.0282, 0.2605], ["H", "2a", 0.0515, 0.4408, 0.5919], ["H", "2a", 0.0541, 0.37, 0.4705], ["H", "2a", 0.1249, 0.4275, 0.9853], ["H", "2a", 0.1024, 0.9253, 0.8957], ["H", "2a", 0.1077, 0.1229, 0.5474], ["H", "2a", 0.1136, 0.9761, 0.7192], ["H", "2a", 0.1421, 0.8057, 0.47], ["H", "2a", 0.0984, 0.7336, 0.1634], ["H", "2a", 0.151, 0.8141, 0.2861], ["H", "2a", 0.2279, 0.5376, 0.8446], ["H", "2a", 0.278, 0.2586, 0.2008], ["H", "2a", 0.4202, 0.0903, 0.9283], ["H", "2a", 0.4612, 0.8922, 0.626], ["H", "2a", 0.4205, 0.8434, 0.1398], ["H", "2a", 0.4602, 0.9357, 0.2585], ["H", "2a", 0.5058, 0.2589, 0.0803], ["O", "2a", 0.0994, 0.7405, 0.7832], ["O", "2a", 0.2064, 0.2365, 0.7232], ["O", "2a", 0.1917, 0.5056, 0.3063], ["O", "2a", 0.3137, 0.6687, 0.6843], ["N", "2a", 0.236, 0.9146, 0.7069], ["N", "2a", 0.4803, 0.1007, 0.6916], ["Br", "2a", 0.3744, 0.0963, 0.447]], "relaxed_in": "r²SCAN+rVV10", "starting_structure": "a measured one from the Crystallography Open Database"}, "values": {"refractive_index_at_long_wavelengths": 1.67, "electronic_permittivity": 2.81, "refractive_index_at_589_nm": 1.7, "refractive_index_at_589_nm_by_polarisation": {"at 43° from c": 1.62, "along b": 1.68, "at 27° from a": 1.79}, "birefringence_at_long_wavelengths": 0.161, "birefringence_at_589_nm": 0.174, "abbe_number": 36, "onset_of_direct_absorption_at_1_per_μm_eV": 5.62, "onset_above_band_gap_eV": 0.06, "onset_of_direct_absorption_at_10_per_μm_eV": 5.81, "direct_absorption_at_589_nm_per_μm": 0, "efficiency_of_an_ideal_solar_cell_0.5_μm_thick_by_direct_absorption_percent": 0.0}, "ground_state": {"method": "r²SCAN+rVV10", "program": "dft", "energy_above_hull_meV_per_atom": 196, "magnetic_order": "none"}, "notes_on_the_results": {"notes": ["Every transition is moved up by 0.94 eV, which makes the least direct gap 5.59 eV, as in HSE06. The band gap in HSE06 is 5.56 eV, and without phonons nothing is absorbed between the two.", "The transition across r²SCAN+rVV10's least direct gap, at the zone-boundary point k = (0.5, 0, −0.5), is weak: its Kane energy 2|p|²/m is 0.02 eV, as a mean over polarisations. The first transition at that point whose mean Kane energy is 1 eV or more lies 0.37 eV higher.", "The polarisations' onsets lie close together: their spread, from where one reaches 1 per μm to where all do, is 0.05 eV.", "Up to 13 eV, the mean ε₂, smoothed by 0.1 eV, has peaks of 4.4 at 6.1 eV, 2.4 at 6.8 eV, 1.7 at 7.9 eV and 2.7 at 8.9 eV.", "The remaining notes are on the crystal's structure and ground state.", "Its volume ends 6% smaller than in the measured structure from which it began. The calculation leaves out thermal and zero-point expansion."]}, "run_times": {"this_property": ["HSE06 single point with band energies (78 atoms, 12 k-points, bands at 6 k-points): 56 s on 32 vCPUs (Intel Xeon).", "r²SCAN+rVV10 single point with independent-particle optics (78 atoms, 30 k-points, 303 bands, k·p interpolation between the k-points): 2.0 min on 16 vCPUs (Intel Xeon).", "r²SCAN+rVV10 single point with independent-particle optics (78 atoms, 30 k-points, 1 k-point for the optics, 125 empty bands): 70 s on 16 vCPUs (Intel Xeon).", "Together these used 80 vCPU-minutes."]}}